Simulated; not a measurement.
{"conductor": "TiSi2 (C49)", "space_group": "Cmcm (63)", "shape": "a free-standing wire along [100]", "atoms_in_the_bare_cut's_repeat": "Ti14Si28", "nominal_diameter_nm_at_r²SCAN's_lattice": 1.47, "series": ["The wires of TiSi2 (C49) along [100]"], "about": "The ballistic conductance counts the channels that are open along the current, with the atoms at rest. It's the most that this perfect periodic structure could pass, with ideal contacts, and isn't a resistivity: a real line conducts far less once it's longer than a mean free path, and roughness can scatter its surface's states most.", "method": "Plane-wave PAW DFT in VASP, in r²SCAN, PBEsol and RPBE, at 450 eV, with the datasets Si and Ti_pv, about 11 Å of vacuum and no dipole correction. The structure is r²SCAN's, and in PBEsol and RPBE it's scaled evenly to that method's own bulk volume, without being relaxed again. The self-consistent run, which gives the work function, has a Gaussian smearing of 0.06 eV, and k-points that span 60 Å or more. In its fixed potential we took the bands and their slopes at 54 k-points in r²SCAN, on a mesh that is 3 times as fine near the Fermi level. Our own script then continued each level linearly across its cell of that mesh, found the chemical potential at 300 K, and averaged the number of open channels over the electrons' energies. The bulk's values are calculated likewise, along the same direction. The nominal diameter and cross-section are those of a cylinder that holds the conductor's atoms at the bulk's mean volume for an atom. The excess energy is at 0 K, over as much of the bulk crystal as its atoms make. 1 fΩ m² is 10⁻¹⁵ Ω m², and one quantum is 77.5 µS.", "structure_found_by": "Of the round cuts of about this diameter through the crystal, we took the one that breaks the fewest bonds for its girth and keeps near the formula, by a count of bonds and not by DFT. It keeps r²SCAN's bulk lattice along its axis, in the shortest repeat. PBEsol relaxed all its atoms, both as cut and from a shaken start with no symmetry. The shaken one ended no lower, to within 11 meV, so r²SCAN then relaxed the other. Longer repeats and other packings weren't searched, so it needn't be the lowest form, and a real wire might reconstruct or break up. r²SCAN's relaxation has 0.1 eV of smearing, and k-points that span 80 Å or more. With those it also tried a start with parallel moments and one with mixed signs. The cell is 0.009 eV lower with moments, so it was relaxed again with them, and the other methods start from those. Each method's final run also started from larger moments, whose state is taken, with no further relaxation, if it's over 3 meV lower. Another magnetic order may be lower still.", "tests": "Our sums gave free electrons' exact conductance within 1% in one, two and three dimensions, but they can miscount at a node or a small gap, usually upwards, unless the mesh there is very fine. Several metals' bulk conductances are within about 1% of those that a second code, our DFT code, gave by another method, and CoSi's and CuAl2's within 3%. A finer mesh moved most tested bulks' by at most about 1%. In six wires, of Cu, Ru, Mo, NiAl, CoSi and NbAs, a cutoff of 600 eV, 5 Å more vacuum or denser k-points in the self-consistent run moved r²SCAN's conductance by at most 1.3%, its excess energy by 0.2% and its work function by 0.09 eV (2%). Two other settings matter more. ", "lab_check": "The conductance hasn't been checked against measurements. The work functions missed our check, on 24 clean faces of ten elements, in films of 1.5 nm or more, against Derry, Kern and Worth's recommended values (as arXiv:1902.07811 quotes them). On average r²SCAN's were 0.28 eV (5.9%) off, PBEsol's 0.20 eV (4.2%) and RPBE's 0.41 eV (8.7%), mostly too low, where our mark was 5%. Their changes between faces were 38 to 43% off, against a mark of 35%, though about 89% had the right sign.", "doubts": ["Some of these results are doubtful; see the notes after them."], "results": {"r²SCAN": {"ballistic_conductance_along": {"[100]": {"in_quanta_of_2e2_over_h": 6.19, "per_area_of_the_cross_section_per_fOhm_m2": 0.284, "the_bulk's_per_fOhm_m2": 0.362, "over_the_bulk's": 0.784, "quanta_with_the_chemical_potential_shifted_by_eV": {"-0.2": 7.88, "-0.1": 7.03, "+0.1": 5.31, "+0.2": 4.94}, "percent_in_the_up_spin": 54, "conductivity_over_the_bulk's_if_all_states_had_one_lifetime": 0.323}}, "density_of_states_at_the_chemical_potential_per_eV_and_atom_of_the_conductor": 0.509, "the_bulk's_density_of_states": 0.249, "work_function_eV": 4.3, "excess_energy_eV_per_atom": 0.474, "excess_energy_per_nominal_surface_J_m2": 1.96, "moments_in_the_atoms'_spheres_muB": {"least": -0.03, "most": 0.39, "sum": 0.67}}, "PBEsol": {"lengths_scaled_by": 0.994, "ballistic_conductance_along": {"[100]": {"in_quanta_of_2e2_over_h": 6.48, "per_area_of_the_cross_section_per_fOhm_m2": 0.301, "the_bulk's_per_fOhm_m2": 0.378, "over_the_bulk's": 0.796, "quanta_with_the_chemical_potential_shifted_by_eV": {"-0.2": 7.01, "-0.1": 6.98, "+0.1": 5.73, "+0.2": 5.59}, "conductivity_over_the_bulk's_if_all_states_had_one_lifetime": 0.292}}, "density_of_states_at_the_chemical_potential_per_eV_and_atom_of_the_conductor": 0.585, "the_bulk's_density_of_states": 0.263, "work_function_eV": 4.3, "excess_energy_eV_per_atom": 0.51, "excess_energy_per_nominal_surface_J_m2": 2.14, "moments_in_the_atoms'_spheres_muB": "none"}, "RPBE": {"lengths_scaled_by": 1.0098, "ballistic_conductance_along": {"[100]": {"in_quanta_of_2e2_over_h": 6.55, "per_area_of_the_cross_section_per_fOhm_m2": 0.295, "the_bulk's_per_fOhm_m2": 0.357, "over_the_bulk's": 0.826, "quanta_with_the_chemical_potential_shifted_by_eV": {"-0.2": 7.4, "-0.1": 6.98, "+0.1": 5.81, "+0.2": 5.86}, "percent_in_the_up_spin": 53, "conductivity_over_the_bulk's_if_all_states_had_one_lifetime": 0.32}}, "density_of_states_at_the_chemical_potential_per_eV_and_atom_of_the_conductor": 0.594, "the_bulk's_density_of_states": 0.27, "work_function_eV": 4.15, "excess_energy_eV_per_atom": 0.413, "excess_energy_per_nominal_surface_J_m2": 1.68, "moments_in_the_atoms'_spheres_muB": {"least": -0.01, "most": 0.12, "sum": 0.24}}}, "agreement_on_the_conductance_per_area": {"[100]": {"range_across_methods_as_percent_of_their_mean": 6, "it_is": "below the bulk's in every method"}}, "inside_the_wire": {"about": "In r²SCAN. The shares of the conductance along [100] weigh each state by its projections on the atoms' spheres, which favour d orbitals.", "a_bond_joins_atoms_of_the_ideal_cut_within_A": 3.1, "percent_of_the_bulk's_bonds_lost": 16, "mean_change_in_a_bond's_length_percent": -0.7, "widest_distance_across_between_nuclei_A": 13.8, "percent_of_atoms_that_lost_a_bond": 48, "percent_of_the_conductance_on_those": 66}, "structure_in_r²SCAN": {"repeat_A": [[3.5282, 0.0, 0.0]], "currents'_directions": {"[100]": [1.0, 0.0, 0.0]}, "atoms_A": [["Ti", 0.0, 7.174, 10.341], ["Si", 0.0, 5.399, 12.306], ["Si", 1.764, 7.192, 12.33], ["Si", 1.764, 5.401, 9.694], ["Ti", 0.0, 3.69, 10.35], ["Si", 0.0, 8.952, 12.32], ["Si", 1.764, 3.633, 12.328], ["Si", 1.764, 8.95, 9.716], ["Si", 1.764, 7.154, 8.109], ["Ti", 1.764, 5.413, 14.317], ["Ti", 0.0, 5.419, 7.589], ["Si", 0.0, 7.187, 14.952], ["Si", 1.764, 3.65, 8.03], ["Ti", 1.764, 8.997, 14.324], ["Ti", 0.0, 8.866, 7.658], ["Ti", 0.0, 10.733, 10.27], ["Si", 0.0, 3.647, 14.897], ["Si", 0.0, 1.778, 12.313], ["Si", 1.764, 10.749, 12.265], ["Si", 1.764, 1.954, 9.733], ["Si", 0.0, 5.368, 16.667], ["Si", 1.764, 10.649, 7.982], ["Ti", 1.764, 1.873, 14.269], ["Si", 0.0, 7.178, 5.517], ["Si", 1.764, 5.356, 5.46], ["Ti", 0.0, 1.898, 7.68], ["Si", 0.0, 10.832, 15.135], ["Si", 0.0, 8.987, 16.539], ["Ti", 1.764, 7.169, 16.877], ["Si", 0.0, 3.563, 5.69], ["Si", 1.764, 8.972, 5.577], ["Ti", 0.0, 0.189, 10.26], ["Si", 0.0, 12.444, 12.284], ["Si", 1.764, 0.108, 12.287], ["Si", 1.764, 12.515, 9.487], ["Ti", 1.764, 3.549, 16.827], ["Si", 0.0, 1.741, 16.246], ["Si", 1.764, 0.052, 8.379], ["Ti", 1.764, 12.28, 14.2], ["Si", 0.0, 10.719, 5.756], ["Si", 1.764, 1.926, 5.492], ["Ti", 0.0, 12.346, 7.669]], "their_moments_muB": [0.0, 0.0, 0.0, 0.0, 0.0, 0.0, 0.0, 0.0, 0.0, 0.06, 0.0, 0.0, 0.0, 0.02, 0.0, 0.0, 0.0, 0.0, 0.0, 0.0, -0.02, 0.0, 0.01, 0.0, 0.0, 0.0, 0.0, -0.01, 0.38, 0.0, 0.0, -0.01, 0.0, 0.0, 0.0, 0.22, -0.01, 0.0, 0.05, 0.0, 0.0, -0.01]}, "notes_on_the_results": {"doubts": ["It has moments in r²SCAN, unlike the bulk in these runs. r²SCAN tends to overestimate a metal's moments, so they may be too large or spurious.", "The methods differ by over half on the largest moment, which is part of their spread.", "Its moments gain only 9 meV, on few k-points, and weren't checked on denser ones, which removed some such gains in other wires."]}, "run_times": ["r²SCAN relaxation of a bulk crystal, in VASP, 2 runs (6 atoms): 96 to 441 s each on 16 vCPUs (AMD EPYC, Intel Xeon).", "r²SCAN bands of a bulk crystal, in VASP (6 atoms): 3,177 s on 32 vCPUs (Intel Xeon).", "PBEsol relaxation of a bulk crystal, in VASP, 2 runs (6 atoms): 54 to 194 s each on 16 vCPUs (AMD EPYC, Intel Xeon).", "PBEsol bands of a bulk crystal, in VASP (6 atoms): 1,319 s on 32 vCPUs (Intel Xeon).", "RPBE relaxation of a bulk crystal, in VASP, 2 runs (6 atoms): 70 to 260 s each on 16 vCPUs (AMD EPYC, Intel Xeon).", "RPBE bands of a bulk crystal, in VASP (6 atoms): 2,417 s on 32 vCPUs (AMD EPYC).", "PBEsol relaxation of a wire, in VASP, 2 runs (42 atoms): 1,514 to 2,619 s each on 32 vCPUs (Intel Xeon).", "r²SCAN relaxation of a wire, in VASP, 2 runs (42 atoms): 5,024 to 5,047 s each on 32 vCPUs (AMD EPYC, Intel Xeon).", "r²SCAN single point of a wire, in VASP, 3 runs (42 atoms): 1,537 to 5,138 s each on 32 vCPUs (AMD EPYC).", "r²SCAN bands of a wire, in VASP (42 atoms): 9,072 s on 32 vCPUs (AMD EPYC).", "r²SCAN single point of a bulk crystal, in VASP (6 atoms): 264 s on 16 vCPUs (Intel Xeon).", "PBEsol bands of a wire, in VASP (42 atoms): 3,350 s on 32 vCPUs (Intel Xeon).", "PBEsol single point of a wire, in VASP (42 atoms): 1,054 s on 32 vCPUs (AMD EPYC).", "PBEsol single point of a bulk crystal, in VASP (6 atoms): 149 s on 16 vCPUs (Intel Xeon).", "RPBE bands of a wire, in VASP (42 atoms): 4,763 s on 32 vCPUs (Intel Xeon).", "RPBE single point of a wire, in VASP (42 atoms): 2,362 s on 32 vCPUs (Intel Xeon).", "RPBE single point of a bulk crystal, in VASP (6 atoms): 105 s on 16 vCPUs (Intel Xeon)."]}